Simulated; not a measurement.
{"formula": "NaY2BiO6", "space_group": "R3", "property": "spin–orbit splittings at the band edges", "method": {"name": "r²SCAN with spin–orbit coupling", "program": "dft", "known_error": "In our tests on 11 semiconductors with no atom heavier than tellurium, r²SCAN's split-off energies were typically 5% under the measured ones (in Carrier and Wei, arXiv:cond-mat/0403409), while its gaps are usually too narrow, and its spin splittings have had only one test against measurement (Sakano et al., arXiv:1205.3005)."}, "notes": ["The bands, and so the gap, were made self-consistent with spin–orbit coupling, with no atom moved.", "Coordinates of k are in the reciprocal axes of the conventional cell.", "The remaining notes are on the crystal's structure and ground state.", "The gap in r²SCAN is typically 20 to 30% too narrow, by our tests."], "structure": {"cell": {"a": 5.729, "c": 15.207}, "sites": [["Na", "3a", 0, 0, 0], ["Y", "3a", 0, 0, 0.2203], ["Y", "3a", 0, 0, 0.7239], ["Bi", "3a", 0, 0, 0.5175], ["O", "9b", 0.0034, 0.3609, 0.7862], ["O", "9b", 0.0644, 0.6844, 0.2782]], "relaxed_in": "r²SCAN", "starting_structure": "a calculated one from the Alexandria database"}, "values": {"r²SCAN_gap_without_the_coupling_eV": 2.41, "r²SCAN_gap_with_the_coupling_eV": 2.43, "valence_top_at": "near k = (0.48, −0.04, 0.58)", "conduction_bottom_at": "Γ", "valence_spin_splitting_meV": 5, "valence_spin_splitting_coefficient_α_eV_Å": "under 0.05", "conduction_spin_splitting_meV": 0, "conduction_spin_splitting_coefficient_α_eV_Å": "under 0.05"}, "ground_state": {"method": "r²SCAN", "program": "dft", "energy_above_hull_meV_per_atom": 62, "magnetic_order": "none"}, "notes_on_the_results": {"notes": ["Without the coupling, neither edge is a threefold level that lies clear of the other bands, so no split-off energy is given.", "Spins at the valence edge: the band's two branches lie 5.4 meV apart. The edge lies 0.078 Å⁻¹ from the zone-boundary point k = (0.5, 0, 0.5), where time reversal makes them meet, and 1.6 meV higher than the band there. Near that point they have no splitting that is linear in k, or one with a coefficient under 0.05 eV Å. The fit gives about 0.041, which is too small to be resolved here.", "Spins at the conduction edge: the band's two branches lie within 1 meV of each other. Near Γ they have no splitting that is linear in k, or one with a coefficient under 0.05 eV Å. The fit gives about 0.009, which is too small to be resolved here."]}, "run_times": {"this_property": ["r²SCAN+SOC single point with band energies (10 atoms, 4×4×4 k-mesh, with a search for the band edges over many further k-points): 27 s on 16 vCPUs (Intel Xeon)."]}}